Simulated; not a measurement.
{"formula": "YMn2GeN", "space_group": "Cmcm", "property": "magnetic ground state among collinear orders", "method": {"name": "r²SCAN", "program": "dft", "known_error": "On metals of V to Ni other than oxides and halides in our tests, it told rightly whether a magnet has a net moment or is an antiferromagnet in 82 of 96, made strong magnets' net moments 14% too large on average, and gave moments to 13 of 22 that have no magnetic order. Its competing phases and elements may have used any of our builds. Put on one zero, their energies agreed within 0.13 meV per atom in nine of ten, but about one magnetic run in fifty ended in another state."}, "notes": ["The moments are spins alone, and a site's is that within a sphere whose radius is about 0.4 of its atom's shortest bond.", "Plain r²SCAN's moments in the antiferromagnetic metals that we tested were about right where the measured ones are large, but 1 to 2 μB too high where those are about 2 μB or less. Plain r²SCAN also gives moments, small or large, to many metals that have no magnetic order."], "caution": "Some of these results are doubtful; see the notes after them.", "structure": {"cell": {"a": 3.611, "b": 11.327, "c": 7.35}, "sites": [["Y", "4c", 0, 0.4654, 0.25], ["Mn", "8f", 0, 0.1622, 0.0506], ["Ge", "4c", 0, 0.7379, 0.25], ["N", "4a", 0, 0, 0]], "relaxed_in": "r²SCAN", "starting_structure": "a calculated one from the Alexandria database"}, "values": {"magnetic_order": "antiferromagnetic", "kind_of_order_is_decided_in_this_method": true, "net_moment_μB_per_formula_unit": 0.0, "site_moments_μB": {"Mn": [2.81, -2.81], "Ge": [0.04, -0.04]}, "list_of_orders": [{"order": "the ground state's order (spins opposed in all of the Mn–Mn pairs at 2.81 Å, none at 2.87 Å and all at 3.84 Å)", "energy_meV_per_magnetic_atom": -134}, {"order": "spins opposed in none of the Mn–Mn pairs at 2.81 Å, none at 2.87 Å and all at 3.84 Å", "energy_meV_per_magnetic_atom": -125}, {"order": "spins opposed in all of the Mn–Mn pairs at 2.81 Å, all at 2.87 Å and all at 3.84 Å", "energy_meV_per_magnetic_atom": -92}, {"order": "spins opposed in half of the Mn–Mn pairs at 2.81 Å, none at 2.87 Å and all at 3.84 Å", "energy_meV_per_magnetic_atom": -78}, {"order": "parallel spins", "energy_meV_per_magnetic_atom": 0}]}, "ground_state": {"method": "r²SCAN", "program": "dft", "energy_above_hull_meV_per_atom": 37}, "notes_on_the_results": {"notes": ["By their coarse meshes of k-points, the list's energies can be several meV off.", "Spins are opposed in all of the Mn–Mn pairs at 2.79 Å and in none at 2.93 Å. The spins form alternating (010) layers, 2.0 to 3.7 Å apart. The pairs that N bridges at over 140° are Mn–N–Mn at 3.75 Å (180°), all opposed.", "This is the lowest state found from 14 collinear starts. The list's distances and energies, per Mn, are from rougher runs with fewer k-points, on the structure relaxed from parallel spins. With the two compared states relaxed and with the full k-points, this state lies 156 meV per Mn below parallel spins. The list leaves out further states, from −57 up."]}}